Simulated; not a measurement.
{"formula": "PbReO4F", "space_group": "C2/m", "property": "orbital make-up of the electronic states", "method": {"name": "r²SCAN+rVV10, with Löwdin's projections of the states", "program": "our DFT code", "known_error": "In our tests on 61 crystals, our DFT code and VASP agreed within 0.05 eV on a centre and 1 point on a share nine times in ten, but another choice of orbitals often changes a share by 10 to 60% of itself, and typically moves a centre by 0.1 eV, or by 0.3 for an early metal's d and 0.7 for a metal's p."}, "notes": ["Our DFT code projects the states on free atoms' orbitals, made orthogonal by Löwdin's method, and our own script averages over energy, so counts and shares are approximate.", "A shell's centre is the mean energy of the middle 80% of its filled states, over all its element's atoms, and its marks are the means around their 10% and 90% points. Its count includes its share of the bonds, so a formally empty shell has one too.", "What a shell has below the lowest energy that is counted, as in the 2s bands of N, O and F, is left out, so its count can be short.", "Energies are from the valence-band top, and states are counted down to −12 eV, or −17 for Pb 6s. A shell may have gaps between its marks, so its centre is a mean and needn't be a level. Weight in a distant band can pull a mark far out, and the centre too.", "The shares of the highest filled and the lowest empty state are means over any states that are degenerate with them. Those within 0.3 eV can differ, since a flatter band nearby can outweigh that state.", "The rest of the states lies in shells that aren't named, such as most elements' outer s, or in no orbital, as between the atoms. Most metals' empty p shells aren't projected on, so their neighbours' counts and shares take in part of that weight.", "These states are calculated without spin–orbit coupling, which would split Pb 6p and Re 5d.", "The remaining notes are on the crystal's structure and ground state.", "The gap in r²SCAN+rVV10 is typically 20 to 30% too narrow, by our tests.", "With spin–orbit coupling a gap in r²SCAN+rVV10 is usually too narrow, so it needn't be nearer the real one than the gap without."], "structure": {"cell": {"a": 9.666, "b": 7.869, "c": 7.353, "beta": 104.49}, "sites": [["Pb", "4i", 0.1902, 0, 0.1286], ["Re", "4i", 0.344, 0, 0.7171], ["O", "4i", 0.2303, 0, 0.4953], ["O", "4i", 0.4827, 0, 0.3007], ["O", "8j", 0.1824, 0.3223, 0.1549], ["F", "4i", 0.0338, 0, 0.8313]], "relaxed_in": "r²SCAN+rVV10", "starting_structure": "a calculated one from the Alexandria database"}, "values": {"filled_shells": {"Pb 6s": {"electrons_per_atom": 1.9, "centre_eV": -4.38, "lower_mark_eV": -6.9, "upper_mark_eV": -0.3}, "Pb 6p": {"electrons_per_atom": 0.7, "centre_eV": -3.51, "lower_mark_eV": -5.3, "upper_mark_eV": -1.1}, "Re 5d": {"electrons_per_atom": 3.9, "centre_eV": -4.91, "lower_mark_eV": -5.5, "upper_mark_eV": -4.1}, "O 2p": {"electrons_per_atom": 4.7, "centre_eV": -2.79, "lower_mark_eV": -5.2, "upper_mark_eV": -1.2}, "F 2p": {"electrons_per_atom": 5.6, "centre_eV": -2.15, "lower_mark_eV": -4.1, "upper_mark_eV": -1.1}}, "shares_within_0.3_eV_of_the_valence_band_top_percent": {"O 2p": 31, "Pb 6s": 31, "F 2p": 28, "Pb 6p": 4, "Re 5d": 3, "the rest": 4}, "shares_within_0.3_eV_of_the_conduction_band_bottom_percent": {"Re 5d": 48, "O 2p": 39, "Pb 6p": 8, "F 2p": 1, "the rest": 4}, "shares_of_the_highest_filled_state_percent": {"Pb 6s": 33, "O 2p": 33, "F 2p": 26, "Pb 6p": 4, "Re 5d": 1, "the rest": 4}, "shares_of_the_lowest_empty_state_percent": {"Re 5d": 48, "O 2p": 34, "Pb 6p": 12, "the rest": 6}}, "ground_state": {"method": "r²SCAN+rVV10", "program": "our DFT code", "energy_above_hull_meV_per_atom": 66, "magnetic_order": "none"}, "run_times": {"this_property": ["Our DFT code, r²SCAN+rVV10 single point with density of states (14 atoms, 4×4×4 k-mesh, 648-point k-mesh for the density of states): 37 s on 16 vCPUs (Intel Xeon)."]}}